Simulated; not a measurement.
{"formula": "V5S8", "space_group": "P312", "property": "one free layer's structure and bands, and the energy to peel it off the crystal", "method": {"name": "r²SCAN+rVV10", "program": "dft", "known_error": "Layers with moments or a Hubbard U are all but untested against measurement, and in our tests of r²SCAN+rVV10 on others its exfoliation energies lay within the wide scatter of measurements for three crystals and 35% under the one measurement for a fourth, and of gapless layers only graphene has been compared, whose work function it put 0.3 eV too low."}, "notes": ["The layer's values leave out spin–orbit coupling.", "The free layer keeps the order of spins that it has within the crystal, and no other was tried.", "r²SCAN can give a metal moments that the real one lacks, so the layer's may be false, and so may the bands that it has with them.", "The crystal's spins or orbitals distort it. The bulk structure given here averages that out, but the layer keeps it, and its strain and contacts are counted from the distorted crystal.", "The shortest contact between the crystal's layers is S–S.", "The layer was relaxed with about 14 Å of vacuum between its images, keeping its symmetry, and wasn't tested for distortions or unstable vibrations. Its cell is converged to about 0.3% by its stress, with any steps made between relaxations in fixed cells.", "The space group and the ground state are the bulk crystal's, as are the sizes of the errors in the later notes, though their warnings about the method hold for the layer too.", "The remaining notes are on the crystal's structure and ground state.", "Without a U, r²SCAN+rVV10 can turn an insulating sulfide or selenide with moments into a metal, as r²SCAN did GaV₄S₈ in our tests, though most such metals had no gap in HSE06 either.", "r²SCAN+rVV10 can give a metal moments that are too large, or that the real one lacks, and can choose the wrong order.", "r²SCAN's large moments on V made several metals' volumes over 5% too large in our tests."], "caution": "The crystal's structure or ground state is in some doubt; see the notes after the results.", "structure": {"free_layer": {"layer_group_in_its_standard_setting": "p312", "cell": {"a": 5.546, "b": 9.596, "gamma": 90.0}, "columns": ["element", "x", "y", "height_Å", "moment_within_its_sphere_μB"], "atoms": [["V", 0.0024, 0.9999, -8.944, 0.23], ["V", 0.5024, 0.4999, -8.944, -0.23], ["V", 0.498, 0.8321, -8.938, 0.7], ["V", 0.4981, 0.1676, -8.938, 0.69], ["V", 0.998, 0.3321, -8.938, -0.7], ["V", 0.9981, 0.6676, -8.938, -0.69], ["V", 0.0002, 0.9998, -5.945, -1.73], ["V", 0.5001, 0.4998, -5.945, 1.73], ["V", 0.4998, 0.1663, -2.984, -0.31], ["V", 0.9998, 0.6663, -2.984, 0.31], ["V", 0.4997, 0.8333, -2.972, -0.42], ["V", 0.9997, 0.3333, -2.972, 0.42], ["V", 0.4998, 0.5001, -2.962, -0.33], ["V", 0.9998, 0.0001, -2.962, 0.33], ["V", 0.0, 0.6667, 0.0, -1.71], ["V", 0.5, 0.1667, 0.0, 1.71], ["V", 0.0002, 0.0001, 2.962, 0.33], ["V", 0.5002, 0.5001, 2.962, -0.33], ["V", 0.0003, 0.3333, 2.972, 0.42], ["V", 0.5003, 0.8333, 2.972, -0.42], ["V", 0.0002, 0.6663, 2.984, 0.31], ["V", 0.5002, 0.1663, 2.984, -0.31], ["V", 0.4998, 0.4998, 5.945, 1.73], ["V", 0.9999, 0.9998, 5.945, -1.73], ["V", 0.0019, 0.6676, 8.938, -0.69], ["V", 0.002, 0.3321, 8.938, -0.7], ["V", 0.5019, 0.1676, 8.938, 0.69], ["V", 0.502, 0.8321, 8.938, 0.7], ["V", 0.4976, 0.4999, 8.944, -0.23], ["V", 0.9976, 0.9999, 8.944, 0.23], ["S", 0.3336, 0.9999, -10.398, -0.04], ["S", 0.8336, 0.4999, -10.398, 0.04], ["S", 0.3336, 0.3345, -10.396, 0.0], ["S", 0.3336, 0.6652, -10.396, 0.0], ["S", 0.8336, 0.1652, -10.396, 0.0], ["S", 0.8336, 0.8345, -10.396, 0.0], ["S", 0.3335, 0.6653, -7.477, -0.01], ["S", 0.3336, 0.3344, -7.477, -0.01], ["S", 0.8335, 0.1653, -7.477, 0.01], ["S", 0.8336, 0.8344, -7.477, 0.01], ["S", 0.3325, 0.9999, -7.471, -0.02], ["S", 0.8325, 0.4999, -7.471, 0.02], ["S", 0.1659, 0.4994, -4.43, -0.03], ["S", 0.6659, 0.9994, -4.43, 0.03], ["S", 0.1661, 0.1676, -4.427, 0.0], ["S", 0.1675, 0.8328, -4.427, 0.01], ["S", 0.6661, 0.6676, -4.427, 0.0], ["S", 0.6675, 0.3328, -4.427, -0.01], ["S", 0.1662, 0.4991, -1.517, 0.0], ["S", 0.1672, 0.8335, -1.517, 0.01], ["S", 0.6662, 0.9991, -1.517, 0.0], ["S", 0.6672, 0.3335, -1.517, -0.01], ["S", 0.1662, 0.167, -1.514, -0.03], ["S", 0.6662, 0.667, -1.514, 0.03], ["S", 0.3338, 0.667, 1.514, 0.03], ["S", 0.8338, 0.167, 1.514, -0.03], ["S", 0.3328, 0.3335, 1.517, -0.01], ["S", 0.3338, 0.9991, 1.517, 0.0], ["S", 0.8328, 0.8335, 1.517, 0.01], ["S", 0.8338, 0.4991, 1.517, 0.0], ["S", 0.3325, 0.3328, 4.427, -0.01], ["S", 0.3339, 0.6676, 4.427, 0.0], ["S", 0.8325, 0.8328, 4.427, 0.01], ["S", 0.8339, 0.1676, 4.427, 0.0], ["S", 0.3341, 0.9994, 4.43, 0.03], ["S", 0.8341, 0.4994, 4.43, -0.03], ["S", 0.1675, 0.4999, 7.471, 0.02], ["S", 0.6675, 0.9999, 7.471, -0.02], ["S", 0.1664, 0.8344, 7.477, 0.01], ["S", 0.1665, 0.1653, 7.477, 0.01], ["S", 0.6664, 0.3344, 7.477, -0.01], ["S", 0.6665, 0.6653, 7.477, -0.01], ["S", 0.1664, 0.1652, 10.396, 0.0], ["S", 0.1664, 0.8345, 10.396, 0.0], ["S", 0.6664, 0.3345, 10.396, 0.0], ["S", 0.6664, 0.6652, 10.396, 0.0], ["S", 0.1664, 0.4999, 10.398, 0.04], ["S", 0.6664, 0.9999, 10.398, -0.04]], "relaxed_in": "r²SCAN+rVV10"}, "bulk_crystal": {"cell": {"a": 5.543, "c": 23.675}, "sites": [["V", "1a", 0, 0, 0], ["V", "2g", 0, 0, 0.126], ["V", "2g", 0, 0, 0.3775], ["V", "2h", "1/3", "2/3", 0.1251], ["V", "2h", "1/3", "2/3", 0.2512], ["V", "2h", "1/3", "2/3", 0.3778], ["V", "2i", "2/3", "1/3", 0.1255], ["V", "2i", "2/3", "1/3", 0.3775], ["S", "6l", 0.0013, 0.3345, 0.6845], ["S", "6l", 0.3333, -0.0012, 0.5614], ["S", "6l", 0.3344, 0.0008, 0.064], ["S", "6l", 0.3343, 0.0014, 0.1871]], "relaxed_in": "r²SCAN+rVV10", "starting_structure": "a guess, made by putting other elements into another crystal's structure, and relaxing or resizing it with learned potentials"}}, "values": {"exfoliation_energy_meV_per_Å2": 28.1, "exfoliation_energy_meV_per_atom": 19, "layer_band_gap_eV": 0.0, "layer_states_at_fermi_level_per_eV_per_atom": 0.21, "layer_work_function_eV": 6.15, "layer_magnetic_order": "antiferromagnetic", "layer_thickness_between_outermost_nuclei_Å": 20.8, "layer_strain_when_freed_percent": 0.0, "layer_spacing_in_the_crystal_Å": 23.68, "shortest_contact_between_layers_Å": 3.44}, "ground_state": {"method": "r²SCAN+rVV10", "program": "dft", "energy_above_hull_meV_per_atom": 29, "magnetic_order": "antiferromagnetic", "kind_of_order_is_decided_in_this_method": false}, "notes_on_the_results": {"notes": ["The cell given is the layer's magnetic one, with 2 times the area of its chemical cell.", "The remaining notes are on the crystal's structure and ground state.", "The crystal lies 29 meV per atom above another structure of this formula, one from the Materials Project in space group C2/m.", "The magnetic order is undecided, since the lowest states are too close to rank with confidence.", "In its magnetic order, a distortion shifts atoms by up to 0.02 Å, which is averaged out in the structure that is given."]}, "run_times": {"this_property": ["r²SCAN+rVV10 single point, 5 runs (78 atoms, spin-polarised): from 3.7 min (60 k-points, cell with vacuum) to 12 min (180 k-points) on 16 vCPUs (AMD EPYC), summing to 41 min.", "r²SCAN+rVV10 single point, 6 runs (78 atoms, 180 k-points, spin-polarised): 5.4 to 11 min each on 32 vCPUs (AMD EPYC), summing to 54 min.", "r²SCAN+rVV10 relaxation in a fixed cell, 3 runs (78 atoms, 60 k-points, spin-polarised, cell with vacuum): from 4.8 min to 5.4 min (both of those: 5 steps) on 16 vCPUs (AMD EPYC), summing to 15 min.", "r²SCAN+rVV10 single point with band energies (78 atoms, 60 k-points, bands at 59 k-points, spin-polarised, cell with vacuum): 9.3 min on 16 vCPUs (AMD EPYC).", "Together these used 46 vCPU-hours."]}}